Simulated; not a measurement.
{"film": "amorphous Zr₂Al₂O₇", "guest": "Pd", "method": "Plane-wave PAW DFT in our DFT code, at Γ, in fixed periodic cells with one added atom of the guest. Many starts were proposed by a learned potential, and r²SCAN found every structure here, with a cutoff of 330 eV, coarse grids and a held total spin. Energies are single points at those structures, with a free spin and the program's search for lower electronic states, in r²SCAN, r²SCAN+rVV10 and PBEsol at 570 eV, and in HSE06 and DD-PBE0 at 510 eV. (The cutoffs are smooth, and the program's warnings quote their upper ends, 10% higher.) Another method may prefer another site, spin or path than r²SCAN's. DD-PBE0 is PBE0 with 1/ε∞ of exact exchange, here 0.26. A full shell with a wide gap was tested for a magnetic state only in r²SCAN. There is no spin–orbit coupling, and no thermal or zero-point term. A cell's highest filled and lowest empty Kohn–Sham levels are given where they lie at the guest, shifted for its images, which can put them outside the gap.", "cells": "The film is modelled by 6 periodic cells, with no surface, which were chosen from 8 for a low energy and a wide gap. First the learned potential PET-MAD-S 1.6 quenched them from the melt at a median rate of about 60 K/ps, with springs to keep hot anions from pairing. r²SCAN, in an earlier build of our DFT code, then aged each by keeping whichever of over 100 local disturbances lowered it, and r²SCAN+rVV10 relaxed it to zero stress. This record uses 2 of them.", "check_against_measurements": "We found no measured energy of solution or charge level to check these against. Ten ions' bonds in silica, two silicate glasses and As₂Se₃ were a mean of 3.7% from those in X-ray absorption, and mostly too long, which missed our mark of 3%. The measured ions have compensating charges nearby, which these lack, and six are in a glass of another composition.", "known_errors": "Cells scatter by a median 0.14 eV, and in 10 trials another seed's first search moved the stablest energy by a mean of 0.15 eV (each about 6% of a typical one), and at worst by 0.65 eV. In cells four times as large, 9 energies at charge +1 moved by a mean of 0.02 eV (about 1%), 16 at +2 by 0.10 eV (2%), and 10 at higher charges by 0.25 eV (5%), and at worst by 0.53 eV. About a tenth of charged sites have a potential that is centred away from the guest, and can be further off. VASP's r²SCAN, at the same structures, differed from 21 energies of solution by a mean of 0.04 eV (1.5%). A search twice as hard found a site over 0.1 eV lower for 16 of 81 charges, and ended that much higher for 3. Real films have rarer and deeper sites, and other defects, than a few small cells do, and their density may differ.", "film_alone": {"atoms_in_a_cell": {"Al": 20, "O": 70, "Zr": 20}, "density_g_per_cm3": 4.74, "r²SCAN_permittivity_at_Γ_as_a_median_of_three_cells": {"static": 15.85, "optical": 3.91}, "gap_at_Γ_eV": {"r²SCAN": 4.27, "r²SCAN+rVV10": 4.26, "PBEsol": 3.74, "HSE06": 5.4, "DD-PBE0": 6.26}}, "definitions": "An energy of solution is that of moving one atom from its own crystal (fcc Pd, relaxed in each semilocal method on a dense mesh), or from the vacuum, to the lowest site found in a cell. Any electrons go to or from the middle of that method's gap. A real contact sets another Fermi level, and each eV higher adds the charge × 1 eV, so a negative energy needn't mean that the metal dissolves. A charge is the whole cell's, and needn't be the guest's oxidation state. Its images are corrected by Kumagai and Oba's scheme. Charges from −1 to +2 were tried. A learned potential relaxed over 100 starts in a cell, in its voids and its bonds, and at each charge r²SCAN relaxed the lowest few and some others. In cell 1 r²SCAN also started from low sites found there for W, Ge and Ru. In cell 2 r²SCAN also started from low sites found there for Mn, Ru and Sn. The guest replaces no atom, so a slow reaction with the film could end lower. A charge has values only if r²SCAN leaves no loose electron, hole or spin in the film in at least half of the cells, though the film's own bonds may take up or give a pair of electrons. A level under 0 or over the gap lies in a band. Two of the film's atoms count as bonded up to 0.33 Å over their covalent radii's sum, unless both are Si, Ge, B or P and they share two or more N, O or C neighbours. A bond is listed as broken or made only if their distance also changes by over 0.5 Å, and a metal's contacts with metals, Si or Ge aren't listed.", "stablest_charge_at_mid-gap": {"r²SCAN": "0", "r²SCAN+rVV10": "0", "PBEsol": "0", "HSE06": "+2", "DD-PBE0": "+2"}, "its_mean_energy_of_solution_eV": {"from_its_crystal": {"r²SCAN": 2.22, "r²SCAN+rVV10": 2.09, "PBEsol": 2.09}, "from_the_free_atom": {"r²SCAN": -1.88, "r²SCAN+rVV10": -2.35, "PBEsol": -2.35, "HSE06": -1.15, "DD-PBE0": -1.2}}, "references'_moments_μB": {"an_atom_of_its_crystal": {"r²SCAN": 0.4, "r²SCAN+rVV10": 0.4, "PBEsol": 0.2}}, "mean_charge_levels_over_the_valence_edge_eV": {"r²SCAN": {"+2/+1": 2.01, "+1/0": 2.08, "0/−1": 3.63}, "r²SCAN+rVV10": {"+2/+1": 2.01, "+1/0": 2.09, "0/−1": 3.6}, "PBEsol": {"+2/0": 1.79, "0/−1": 3.3}, "HSE06": {"+2/+1": 2.75, "+1/0": 2.88, "0/−1": 4.57}, "DD-PBE0": {"+2/+1": 3.19, "+1/0": 3.36, "0/−1": 5.04}}, "methods_agree_on": {"the_stablest_charge": false, "the_sign_from_its_crystal": true, "the_sign_from_the_free_atom": true}, "by_charge": {"−1": {"mean_from_its_crystal_eV": {"r²SCAN": 3.71, "r²SCAN+rVV10": 3.56, "PBEsol": 3.52}, "mean_from_the_free_atom_eV": {"r²SCAN": -0.38, "r²SCAN+rVV10": -0.89, "PBEsol": -0.93, "HSE06": 0.96, "DD-PBE0": 0.99}, "r²SCAN_lowest_sites": {"cell 1": {"from_its_crystal_eV": 3.78, "charge_correction_in_that_eV": 0.15, "film's_bonds_changed": {"broken": {"Al–O": 2, "Zr–O": 6}, "made": {"Al–O": 2, "Zr–O": 8}}, "neighbours_Å": "O 2.26, O 2.37, Al 2.65, Zr 2.72, Zr 2.72", "guest's_Bader_charge_e": -0.33, "cell's_moment_μB": 1.0, "guest's_Hirshfeld_moment_μB": 0.26, "highest_filled_level": {"over_the_film's_valence_edge_eV": 2.85, "share_on_the_guest": 0.33}, "lowest_empty_level": {"over_the_film's_valence_edge_eV": 3.64, "share_on_the_guest": 0.32}, "atoms_within_3.6_Å_of_the_guest_xyz": "O 0.26 -1.61 -1.57; O 1.21 -1.18 1.66; Al 2.17 0.27 1.49; O 2.64 0.44 -0.20; Zr -2.10 -0.52 1.65; Zr -1.00 2.26 -1.14; O -2.65 0.69 0.01; Al -0.79 -0.50 -2.66; O 1.22 1.58 2.23; Zr -1.18 -2.73 -0.48; O -1.13 -2.30 1.64; O -2.25 -1.32 -1.80; O -1.06 2.89 0.77; O 0.90 2.37 -1.96; Al 1.97 -1.33 -2.15; O -1.74 1.08 -2.73; O 1.04 -0.07 -3.30; O -1.86 1.29 2.65"}, "cell 2": {"from_its_crystal_eV": 3.64, "charge_correction_in_that_eV": 0.15, "film's_bonds_changed": {"broken": {"Zr–O": 3}, "made": {"Al–O": 3, "Zr–O": 3}}, "neighbours_Å": "O 2.05, O 2.12, O 2.56, Zr 2.62", "guest's_Bader_charge_e": 0.12, "cell's_moment_μB": 1.0, "atoms_within_3.6_Å_of_the_guest_xyz": "O -2.02 -0.06 -0.33; O 1.77 -1.12 0.32; O -0.58 2.07 1.39; Zr 1.45 -1.23 -1.80; Zr -1.87 -2.01 0.08; O -0.02 -0.39 2.75; O 0.81 2.78 -1.03; Al 1.16 -2.74 0.87; O 0.29 -3.06 -0.69; O -0.33 -1.28 -2.87; Zr -1.64 1.00 2.57; O 0.03 1.34 -2.93; O 2.61 0.41 -2.16; O -0.30 -2.88 1.85; O -2.44 -1.38 2.14; Al -3.30 1.23 -0.29; Al 0.06 3.51 0.62; Al 3.34 -0.68 1.14"}}}, "0": {"mean_from_its_crystal_eV": {"r²SCAN": 2.22, "r²SCAN+rVV10": 2.09, "PBEsol": 2.09}, "mean_from_the_free_atom_eV": {"r²SCAN": -1.88, "r²SCAN+rVV10": -2.35, "PBEsol": -2.35, "HSE06": -0.92, "DD-PBE0": -0.92}, "r²SCAN_lowest_sites": {"cell 1": {"from_its_crystal_eV": 2.26, "film's_bonds_changed": "none", "neighbours_Å": "O 2.06, O 2.07, O 2.43, Zr 2.57", "guest's_Bader_charge_e": -0.03, "cell's_moment_μB": 0, "highest_filled_level": {"over_the_film's_valence_edge_eV": 1.35, "share_on_the_guest": 0.6}, "atoms_within_3.6_Å_of_the_guest_xyz": "O 1.91 0.77 0.16; O -1.91 -0.80 0.09; O 0.85 -0.44 -2.24; Zr -1.12 -1.07 2.05; Al 1.09 2.43 0.14; Zr 2.50 -0.96 -0.94; Al -2.14 -0.89 -1.68; O -1.53 0.53 -2.54; Al 0.24 1.09 -2.82; O 0.96 2.36 -1.69; O 0.75 -1.18 2.73; O -0.64 2.97 0.57; Zr 2.21 0.29 2.20; O -2.18 0.72 2.14; O 1.13 2.12 2.02; O -1.08 -2.32 -2.09; O 2.98 -1.39 1.06"}, "cell 2": {"from_its_crystal_eV": 2.18, "film's_bonds_changed": {"broken": {"Zr–O": 3}, "made": {"Al–O": 3, "Zr–O": 3}}, "neighbours_Å": "O 2.05, O 2.12, O 2.60, Zr 2.61", "guest's_Bader_charge_e": 0.14, "cell's_moment_μB": 0, "highest_filled_level": {"over_the_film's_valence_edge_eV": 1.59, "share_on_the_guest": 0.69}, "atoms_within_3.6_Å_of_the_guest_xyz": "O -2.03 -0.04 -0.30; O 1.76 -1.13 0.34; O -0.57 2.09 1.44; Zr 1.46 -1.21 -1.79; Zr -1.90 -2.00 0.12; O -0.01 -0.36 2.78; O 0.83 2.78 -0.97; O 0.04 1.26 -2.80; Al 1.10 -2.74 0.86; O -0.29 -1.31 -2.86; O 0.28 -3.09 -0.70; Zr -1.63 1.04 2.62; O -0.34 -2.86 1.87; O 2.65 0.42 -2.16; Al -3.28 1.27 -0.24; O -2.43 -1.34 2.18; Al 3.30 -0.62 1.14"}}}, "+1": {"mean_from_its_crystal_eV": {"r²SCAN": 2.27, "r²SCAN+rVV10": 2.13, "PBEsol": 2.29}, "mean_from_the_free_atom_eV": {"r²SCAN": -1.82, "r²SCAN+rVV10": -2.31, "PBEsol": -2.15, "HSE06": -1.1, "DD-PBE0": -1.14}, "r²SCAN_lowest_sites": {"cell 1": {"from_its_crystal_eV": 2.6, "charge_correction_in_that_eV": 0.07, "film's_bonds_changed": {"broken": {"Zr–O": 1}, "made": {"Zr–O": 1}}, "neighbours_Å": "O 2.09, O 2.14, O 2.18, O 2.20, Al 2.57, Zr 2.83", "guest's_Bader_charge_e": 0.47, "cell's_moment_μB": 1.0, "guest's_Hirshfeld_moment_μB": 0.64, "highest_filled_level": {"over_the_film's_valence_edge_eV": 1.35, "share_on_the_guest": 0.49}, "lowest_empty_level": {"over_the_film's_valence_edge_eV": 2.76, "share_on_the_guest": 0.55}, "atoms_within_3.6_Å_of_the_guest_xyz": "O -1.69 1.16 0.38; O 0.18 1.00 -1.88; O 1.80 -1.20 -0.26; O 0.46 -0.12 2.15; Al 1.52 -1.44 1.49; Zr -1.53 -1.66 1.70; Zr -1.85 1.31 -1.69; O 2.47 1.46 -0.47; O 0.45 2.75 0.96; Al 0.99 1.68 2.26; O 0.34 -2.69 1.56; O -0.57 -2.85 -1.18; Zr 0.97 2.83 -1.16; O 0.42 -1.39 -2.90; Al 1.24 -2.59 -1.72; O -3.11 -1.28 0.31; Al -1.41 -1.95 -2.56; O -1.12 3.21 -1.16"}, "cell 2": {"from_its_crystal_eV": 1.95, "charge_correction_in_that_eV": 0.03, "film's_bonds_changed": {"broken": {"Zr–O": 3}, "made": {"Al–O": 1, "Zr–O": 3}}, "neighbours_Å": "O 2.11, O 2.13, O 2.24, O 2.31, O 2.59, Zr 2.89", "guest's_Bader_charge_e": 0.58, "cell's_moment_μB": 1.0, "guest's_Hirshfeld_moment_μB": 0.71, "highest_filled_level": {"over_the_film's_valence_edge_eV": 1.49, "share_on_the_guest": 0.52}, "lowest_empty_level": {"over_the_film's_valence_edge_eV": 3.07, "share_on_the_guest": 0.6}, "atoms_within_3.6_Å_of_the_guest_xyz": "O -1.69 -1.25 0.20; O 0.93 1.86 -0.47; O 0.07 0.26 -2.22; O -0.53 1.12 1.95; O 1.59 -1.90 0.74; Zr 1.45 -2.12 -1.33; Al 0.08 2.62 1.25; Zr -0.86 2.22 -1.74; O -2.53 1.15 -1.06; Al -2.98 -0.04 0.16; Al 1.75 0.99 -2.36; O 2.66 -0.50 -1.68; O -0.35 -2.22 -2.32; O -0.02 -1.33 3.27; Zr -1.62 0.04 3.15; O -0.94 3.43 0.01"}}}, "+2": {"mean_from_its_crystal_eV": {"r²SCAN": 2.39, "r²SCAN+rVV10": 2.24, "PBEsol": 2.24}, "mean_from_the_free_atom_eV": {"r²SCAN": -1.7, "r²SCAN+rVV10": -2.2, "PBEsol": -2.2, "HSE06": -1.15, "DD-PBE0": -1.2}, "r²SCAN_lowest_sites": {"cell 1": {"from_its_crystal_eV": 2.74, "charge_correction_in_that_eV": 0.33, "film's_bonds_changed": {"broken": {"Al–O": 1, "Zr–O": 1}, "made": {"Al–O": 1, "Zr–O": 1}}, "neighbours_Å": "O 1.99, O 2.00, O 2.01, O 2.08", "guest's_Bader_charge_e": 0.82, "cell's_moment_μB": 0, "highest_filled_level": {"over_the_film's_valence_edge_eV": -0.29, "share_on_the_guest": 0.53}, "lowest_empty_level": {"over_the_film's_valence_edge_eV": 2.51, "share_on_the_guest": 0.49}, "atoms_within_3.6_Å_of_the_guest_xyz": "O -1.69 1.02 0.24; O 0.08 -0.53 1.93; O 0.11 0.78 -1.85; O 1.63 -1.26 -0.31; Al 1.36 -1.70 1.41; O 2.40 1.35 -0.57; O 0.35 2.73 0.86; Zr -1.93 1.17 -1.88; Zr -1.65 -1.87 1.65; Zr 0.89 2.72 -1.24; Al 1.01 2.08 2.33; O 0.22 -2.98 1.41; O -0.68 -3.00 -1.30; O 0.29 -1.54 -3.02; Al 1.10 -2.75 -1.84; O -3.18 -1.44 0.21; O -1.20 3.05 -1.31"}, "cell 2": {"from_its_crystal_eV": 2.05, "charge_correction_in_that_eV": 0.27, "film's_bonds_changed": {"broken": {"Al–O": 1, "Zr–O": 3}, "made": {"Al–O": 1, "Zr–O": 3}}, "neighbours_Å": "O 1.98, O 2.03, O 2.05, O 2.06, Zr 3.15", "guest's_Bader_charge_e": 0.87, "cell's_moment_μB": 0, "highest_filled_level": {"over_the_film's_valence_edge_eV": -0.07, "share_on_the_guest": 0.56}, "lowest_empty_level": {"over_the_film's_valence_edge_eV": 2.46, "share_on_the_guest": 0.5}, "atoms_within_3.6_Å_of_the_guest_xyz": "O 1.03 1.63 -0.43; O -1.48 -1.37 0.24; O 0.22 -0.04 -2.04; O -0.38 0.84 1.84; Al 0.20 2.44 1.28; O 1.73 -2.09 0.71; O -2.41 0.96 -1.07; Zr -0.76 2.06 -1.76; Al -2.87 -0.21 0.17; Al 1.88 0.74 -2.34; Zr 1.60 -2.36 -1.35; O 2.81 -0.73 -1.67; O -0.80 3.26 0.01; O -0.21 -2.45 -2.33; Zr -1.52 -0.24 3.16"}}}}, "doubts": ["Some of these results are doubtful; see the notes after them."], "notes_on_the_results": {"doubts": ["At charge −1 in cell 2, in r²SCAN, r²SCAN+rVV10, PBEsol, HSE06 and DD-PBE0, an electron lies in the film, away from the guest."]}, "run_times": ["the guest's starting places, by geometry alone, 2 runs: 7 s each on 4 vCPUs (AMD EPYC 9755).", "relaxations with a learned potential, and not DFT, 16 runs (111 atoms): 4 to 17 s each on one shared H100.", "relaxations at each charge, in r²SCAN at the searches' cutoff, in our DFT code, 2 runs (111 atoms): 118 to 121 s each on one H100.", "relaxations at each charge, in r²SCAN at the searches' cutoff, in our DFT code, 8 runs (111 atoms): 374 to 917 s each on 4 vCPUs (AMD EPYC 9755).", "relaxations of the film with the guest taken out, in r²SCAN at the searches' cutoff, in our DFT code, 3 runs (110 atoms): 167 to 369 s each on 4 vCPUs (AMD EPYC 9755).", "single points in r²SCAN, with the search for lower states, in our DFT code, 2 runs (110 atoms): 85 to 311 s each on 8 vCPUs (AMD EPYC 9755).", "single points in r²SCAN, then r²SCAN+rVV10, then PBEsol, with the search for lower states, in our DFT code, 10 runs (110 to 111 atoms): 90 to 585 s each on 8 vCPUs (AMD EPYC, AMD EPYC 9755).", "single points in HSE06, then DD-PBE0, with the search for lower states, in our DFT code, 2 runs (110 atoms): 14 to 20 s each on one H200.", "single points in HSE06, then DD-PBE0, with the search for lower states, in our DFT code, 8 runs (111 atoms): 24 to 63 s each on one H100.", "the free atom in r²SCAN, in our DFT code (1 atoms): 465 s on 8 vCPUs (AMD EPYC).", "the free atom in r²SCAN+rVV10, in our DFT code (1 atoms): 400 s on 8 vCPUs (AMD EPYC).", "the free atom in PBEsol, in our DFT code (1 atoms): 123 s on 8 vCPUs (AMD EPYC).", "the free atom in HSE06, in our DFT code (1 atoms): 120 s on 8 vCPUs (AMD EPYC).", "the free atom in DD-PBE0, in our DFT code (1 atoms): 113 s on 8 vCPUs (AMD EPYC 9755).", "the guest's own crystal, relaxed in r²SCAN, in our DFT code (1 atoms): 10 s on 8 vCPUs (AMD EPYC).", "the guest's own crystal, relaxed in r²SCAN+rVV10, in our DFT code (1 atoms): 13 s on 8 vCPUs (AMD EPYC).", "the guest's own crystal, relaxed in PBEsol, in our DFT code (1 atoms): 11 s on 8 vCPUs (AMD EPYC)."]}